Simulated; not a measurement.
{"formula": "V2MoSe2S4", "space_group": "P3m1", "property": "magnetic ground state among collinear orders", "method": {"name": "r²SCAN+rVV10", "program": "dft", "known_error": "On metals of V to Ni other than oxides and halides in our tests, it told rightly whether a magnet has a net moment or is an antiferromagnet in 82 of 96, made strong magnets' net moments 14% too large on average, and gave moments to 13 of 22 that have no magnetic order. Its competing phases and elements may have used one too. Put on one zero, their energies agreed within 0.13 meV per atom in nine of ten, but about one magnetic run in fifty ended in another state."}, "notes": ["The moments are spins alone, and a site's is that within a sphere whose radius is about 0.4 of its atom's shortest bond.", "A label such as V1 counts that element's sites, in the structure's order.", "The polarisation is averaged over about 0.1 eV, and is negative since it favours the spin of the negative moments.", "Moments that are too large can reverse the polarisation's sign, as they do in iron.", "r²SCAN+rVV10 can give a metal moments that are too large, or that the real one lacks, and can choose the wrong order."], "caution": "Some of these results are doubtful; see the notes after them.", "structure": {"cell": {"a": 3.221, "c": 19.275}, "sites": [["V", "1a", 0, 0, 0], ["V", "1b", "1/3", "2/3", 0.3143], ["Mo", "1a", 0, 0, 0.6426], ["Se", "1b", "1/3", "2/3", 0.555], ["Se", "1b", "1/3", "2/3", 0.7301], ["S", "1a", 0, 0, 0.2381], ["S", "1a", 0, 0, 0.3906], ["S", "1b", "1/3", "2/3", 0.0763], ["S", "1b", "1/3", "2/3", 0.9237]], "relaxed_in": "r²SCAN+rVV10", "starting_structure": "a calculated one from the Alexandria database"}, "values": {"magnetic_order": "ferrimagnetic", "kind_of_order_is_decided_in_this_method": false, "net_moment_μB_per_formula_unit": 0.0, "site_moments_μB": {"V1": 0.94, "V2": -0.93, "S1": 0.07, "S2": 0.07, "S3": -0.07, "S4": -0.07}, "spin_polarisation_at_fermi_level_percent": -2, "list_of_orders": [{"order": "the ground state's order (spins opposed in none of the V1–V1 pairs at 3.22 Å, none of the V2–V2 pairs at 3.22 Å, all of the V1–V2 pairs at 6.34 Å and all at 13.35 Å)", "energy_meV_per_magnetic_atom": -0.1}, {"order": "spins opposed in none of the V1–V1 pairs at 3.22 Å, none of the V2–V2 pairs at 3.22 Å, all of the V1–V2 pairs at 6.34 Å and none at 13.35 Å", "energy_meV_per_magnetic_atom": -0.1}, {"order": "parallel spins", "energy_meV_per_magnetic_atom": 0}]}, "ground_state": {"method": "r²SCAN+rVV10", "program": "dft", "energy_above_hull_meV_per_atom": 56}, "notes_on_the_results": {"notes": ["By their coarse meshes of k-points, the list's energies can be several meV off.", "The magnetic order is undecided, since the lowest states are too close to rank with confidence. One of them has a net moment of 2.0 μB per formula unit, and the values are for another. Its opposed V moments are equal, as in an antiferromagnet, and it counts as ferrimagnetic only because no symmetry relates their sites. Spins are parallel out to 5.58 Å, and opposed in all of the V1–V2 pairs at 6.34 Å and in none of the V1–V1 pairs at 6.44 Å.", "This is the lowest state found from 12 collinear starts. The list's distances and energies, per V, are from rougher runs with fewer k-points, on the structure relaxed from parallel spins. With the full k-points, and relaxed only where that promised a gain, this state lies 0.3 meV per V below parallel spins. Relaxing this order promised next to no gain, so its structure is the one to which the parallel start relaxed. The list leaves out further states, from 0.0 up.", "The ground state's bands, in r²SCAN+rVV10, touch or overlap only slightly, and that functional can close a real gap."]}}